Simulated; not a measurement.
{"formula": "Ag3BS3", "space_group": "C2/c", "property": "electric field gradients and quadrupole couplings", "method": {"name": "r²SCAN", "program": "dft", "known_error": "In our tests on 74 crystals, 83 quadrupole couplings of various elements lay typically 10% from the measured ones, and within 25% four times in five, though small ones can be far off."}, "notes": ["The gradients are for atoms at rest. Vzz is the tensor's principal value of largest size. A coupling is the size of eQVzz/h, for the isotope's tabulated quadrupole moment Q (Stone, IAEA, INDC(NDS)-0833, 2021). A site's number counts its element's sites in the structure's order.", "The remaining notes are on the crystal's structure and ground state.", "r²SCAN puts Cu's and Ag's filled d levels too high, so such a compound's gap is typically 0.6 to 1.1 eV too narrow, and can close."], "structure": {"cell": {"a": 11.382, "b": 6.394, "c": 15.301, "beta": 101.56}, "sites": [["Ag", "8f", 0.0756, 0.2477, 0.1404], ["Ag", "8f", 0.0759, 0.1297, 0.9566], ["Ag", "8f", 0.1501, 0.239, 0.7855], ["B", "8f", 0.2312, 0.2294, 0.6258], ["S", "8f", 0.0873, 0.3561, 0.6244], ["S", "8f", 0.129, 0.1402, 0.326], ["S", "8f", 0.2408, 0.037, 0.084]], "relaxed_in": "r²SCAN", "starting_structure": "a guess, made by putting other elements into another crystal's structure, and relaxing or resizing it with learned potentials"}, "values": {"sites": {"Ag1": {"Vzz_1e21_V_per_m2": 8.37, "asymmetry": 0.21}, "Ag2": {"Vzz_1e21_V_per_m2": -11.9, "asymmetry": 0.67}, "Ag3": {"Vzz_1e21_V_per_m2": 14.7, "asymmetry": 0.16}, "B": {"Vzz_1e21_V_per_m2": 2.36, "asymmetry": 0.06, "Vzz_axis": "at 88° to its shortest bond (to S)", "isotope": "11B", "quadrupole_coupling_size_MHz": 2.31, "highest_NQR_line_MHz": 1.16}, "S1": {"Vzz_1e21_V_per_m2": 5.71, "asymmetry": 0.75, "isotope": "33S", "quadrupole_coupling_size_MHz": 9.58, "highest_NQR_line_MHz": 5.21}, "S2": {"Vzz_1e21_V_per_m2": 7.22, "asymmetry": 0.55, "isotope": "33S", "quadrupole_coupling_size_MHz": 12.1, "highest_NQR_line_MHz": 6.35}, "S3": {"Vzz_1e21_V_per_m2": 7.53, "asymmetry": 0.7, "isotope": "33S", "quadrupole_coupling_size_MHz": 12.6, "highest_NQR_line_MHz": 6.82}}}, "ground_state": {"method": "r²SCAN", "program": "dft", "energy_above_hull_meV_per_atom": 0, "magnetic_order": "none"}, "notes_on_the_results": {"notes": ["Among the atoms of B, Vzz lies along 2 different directions.", "By Löwdin's projections, B's p orbital along the axis of Vzz holds 0.65 electrons, and the two across it 0.83 each on average. These counts move charge from anions to cations, so they compare only between sites with like neighbours, and to about 0.03 electron. In our tests an imbalance of under 0.2 electron followed the gradient poorly."]}, "run_times": {"this_property": ["r²SCAN single point with electric field gradients (28 atoms, 72 k-points): 19 s on 16 vCPUs (AMD EPYC).", "r²SCAN single point (28 atoms, 72 k-points): 24 s on 16 vCPUs (AMD EPYC).", "Together these used 11 vCPU-minutes."]}}